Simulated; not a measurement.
{"material": "amorphous Zr₈₆Sc₈Hf₆ oxynitride with 13% N", "family": "amorphous high-κ oxides", "design": {"base": "Zr", "second": "Sc", "second_percent": 8, "third": "Hf", "third_percent": 6, "fourth": null, "fourth_percent": 0, "nitrogen": 13}, "nominal_atomic_percent": {"Hf": 2.11, "N": 8.42, "O": 56.37, "Sc": 2.82, "Zr": 30.28}, "method": "One cell of this glass, which learned potentials quenched from the melt and DFT then relaxed. One cell's values scatter about the glass's. Springs kept the hot anions from pairing. So fast a quench leaves more disorder than a real glass has, and the composition may really crystallise or unmix. VASP then calculated the cells in r²SCAN+rVV10 at one k-point, without spin. A cell counts as relaxed if no force is over 0.15 eV/Å. A learned potential proposes how the ions follow a strain or a field, and directions in which it slides are pinned. That can leave one cell's modulus a fifth too high. The moduli are Voigt's averages, an upper bound. Neighbours are counted within 1.32 times the cation's usual distance to its three nearest anions, and their means are over the cations. The mean bond length averages each kind of bond's median. The formation energy is from the elements' crystals and molecules, whose runs had their own cutoff and k-meshes, with no correction. The electrons' responses are plain r²SCAN's. The spectrum is of independent electrons on a finer mesh, with the empty bands raised by HSE06's shift. Tauc's line is fitted where α is 30,000 to 200,000 per cm, and no gap is given where it ends well below the cells' lowest transitions. The index is at 633 nm, from ε∞ in a finite field, with that spectrum's dispersion.", "check_against_measurements": {"summary": "Against measurements on dense films and bulk glasses of oxides and oxynitrides, this method's mean error, and its root-mean-square error in a change, were: density 1% low and 5% (45 cases); Young's modulus 18% low and 21% (29 cases); index 1% high and 3% (34 cases); dielectric constant κ 3% low and 37% (76 cases); Tauc gap 13% low and 23% (31 cases, and 1 with no value). Over amorphous materials of all sorts, they were 1% high and 2% for 50 bond lengths, and 1% high and 13% for 53 coordination numbers. No formation energy or thermal conductivity was compared.", "properties": {"density": {"bar": "met", "least_change_taken_as_resolved": "12%"}, "Young's modulus": {"bar": "missed, with an error in a change of 21% (23% among films), against a bar of 11% and 64% for predicting no change", "least_change_taken_as_resolved": "26%"}, "refractive index": {"bar": "missed, with an error in a change of 4.1% among films, against a bar of 3.5% and 19% for predicting no change", "least_change_taken_as_resolved": "7%"}, "dielectric constant κ": {"bar": "missed, with an error in a change of 37% (45% among films), against a bar of 15% and 90% for predicting no change", "least_change_taken_as_resolved": "57%"}, "Tauc gap": {"bar": "missed, with an error in a change of 23%, against a bar of 9% and 39% for predicting no change", "least_change_taken_as_resolved": "26%"}, "mean bond length": {"bar": "missed, with an error in a change of 2.7% among films, against a bar of 2% and 22% for predicting no change", "least_change_taken_as_resolved": "4%"}, "mean coordination number": {"bar": "missed, with an error in a change of 13% (15% among films), against a bar of 10% and 69% for predicting no change", "least_change_taken_as_resolved": "17%"}}}, "known_limit": "In the comparison with measurements, five of nine films with much La or Zr had a calculated κ of 1.6 to 1.8 times the measured one, though two of LaLuO₃ had a third too little. So a rise in κ that comes from adding either may not be real.", "atoms_in_the_cell": {"Hf": 2, "N": 8, "O": 56, "Sc": 4, "Zr": 29}, "density_g_per_cm3": 5.507, "youngs_modulus_gpa": 113.709, "mean_coordination": 6.171, "mean_bond_length_angstrom": 2.132, "formation_energy_ev_per_atom": -3.383, "static_dielectric_constant": 23.245, "refractive_index": 2.273, "tauc_gap_ev": 4.184, "bulk_modulus_gpa": 104.87, "shear_modulus_gpa": 43.095, "electronic_dielectric_constant": 4.938, "hse06_gap_between_levels_at_gamma_ev": 4.272, "failures": [], "structure_from_the_learned_potential": {"cubic_cell_side_angstrom": 10.817, "positions_angstrom": {"Hf": [[5.189, 5.587, 7.794], [10.235, 0.642, 9.688]], "N": [[9.499, 4.1, 7.016], [1.382, 9.584, 5.735], [4.711, 1.086, 7.568], [1.077, 4.217, 10.771], [9.417, 7.838, 6.435], [6.175, 3.071, 2.133], [6.032, 5.439, 3.75], [10.074, 9.077, 3.688]], "O": [[0.832, 3.519, 5.282], [7.203, 6.03, 7.538], [0.114, 9.622, 10.487], [5.601, 10.488, 10.262], [0.13, 1.115, 0.698], [3.874, 8.728, 10.739], [8.097, 10.38, 5.339], [3.899, 4.883, 9.351], [8.309, 0.443, 10.095], [10.244, 1.227, 5.721], [2.052, 1.875, 9.714], [1.157, 6.178, 5.868], [8.864, 0.201, 2.22], [6.15, 1.084, 4.896], [4.801, 2.213, 10.01], [2.467, 6.711, 0.341], [0.333, 6.21, 2.292], [5.595, 9.559, 3.732], [6.355, 7.962, 0.653], [9.177, 5.316, 10.045], [6.202, 3.782, 8.036], [1.635, 4.192, 7.824], [0.588, 3.332, 2.327], [1.566, 8.793, 1.885], [3.839, 9.244, 6.859], [3.808, 6.277, 6.429], [9.336, 8.193, 1.203], [4.286, 4.978, 1.151], [0.921, 0.463, 3.139], [4.243, 2.923, 4.561], [3.635, 0.195, 4.83], [0.316, 0.356, 7.906], [4.07, 3.919, 6.894], [7.536, 1.75, 7.382], [3.446, 2.434, 2.037], [7.31, 2.732, 10.174], [9.001, 2.587, 3.855], [6.417, 9.83, 7.746], [8.453, 5.752, 1.82], [2.205, 1.945, 6.887], [6.406, 5.537, 10.403], [9.164, 5.55, 4.31], [1.49, 7.319, 8.777], [6.071, 8.092, 5.845], [2.831, 5.267, 3.735], [6.319, 0.359, 1.993], [7.106, 3.433, 5.213], [2.617, 9.927, 8.97], [8.229, 8.1, 9.242], [7.485, 7.897, 3.354], [4.384, 7.517, 2.16], [3.642, 10.572, 2.208], [5.006, 7.353, 8.879], [9.902, 2.549, 9.019], [8.835, 3.285, 1.495], [2.881, 7.94, 4.186]], "Sc": [[2.433, 7.739, 6.182], [7.683, 9.911, 3.408], [7.88, 1.596, 1.127], [0.136, 2.224, 3.9]], "Zr": [[2.29, 10.794, 7.111], [4.547, 4.288, 3.047], [2.485, 4.559, 5.694], [4.734, 6.725, 0.165], [7.734, 4.18, 3.246], [5.632, 7.383, 3.97], [10.54, 10.022, 1.757], [8.295, 4.034, 8.647], [8.258, 1.678, 5.491], [2.268, 9.909, 3.767], [10.255, 4.621, 1.121], [4.728, 1.236, 3.193], [8.093, 7.006, 0.02], [5.45, 10.13, 5.843], [10.121, 9.613, 5.622], [1.896, 5.418, 9.439], [2.273, 6.852, 2.455], [5.552, 2.663, 6.246], [9.986, 5.818, 6.073], [1.799, 8.59, 10.306], [9.407, 7.212, 3.036], [7.608, 7.99, 7.387], [5.663, 3.697, 0.198], [6.474, 1.122, 9.037], [0.212, 2.608, 7.263], [1.735, 2.452, 0.864], [3.426, 2.637, 8.534], [5.183, 9.581, 1.325], [4.629, 9.37, 8.858]]}}, "structure_relaxed_by_dft": {"cubic_cell_side_angstrom": 10.811, "positions_angstrom": {"Hf": [[5.189, 5.582, 7.789], [10.246, 0.65, 9.672]], "N": [[9.488, 4.079, 7.011], [1.389, 9.569, 5.718], [4.704, 1.059, 7.576], [1.091, 4.207, 10.783], [9.426, 7.807, 6.388], [6.143, 3.041, 2.158], [6.019, 5.442, 3.739], [10.055, 9.081, 3.683]], "O": [[0.805, 3.522, 5.281], [7.193, 6.03, 7.552], [0.112, 9.622, 10.467], [5.604, 10.482, 10.259], [0.116, 1.117, 0.698], [3.863, 8.743, 10.719], [8.069, 10.359, 5.345], [3.907, 4.87, 9.359], [8.316, 0.449, 10.089], [10.224, 1.22, 5.71], [2.018, 1.858, 9.699], [1.186, 6.151, 5.861], [8.861, 0.201, 2.22], [6.148, 1.106, 4.898], [4.791, 2.214, 10.017], [2.474, 6.717, 0.319], [0.327, 6.225, 2.289], [5.58, 9.564, 3.753], [6.353, 7.97, 0.636], [9.189, 5.313, 10.053], [6.203, 3.772, 8.055], [1.645, 4.181, 7.829], [0.565, 3.324, 2.331], [1.57, 8.798, 1.878], [3.854, 9.226, 6.84], [3.841, 6.258, 6.382], [9.328, 8.202, 1.218], [4.288, 4.984, 1.152], [0.924, 0.467, 3.133], [4.208, 2.951, 4.602], [3.634, 0.2, 4.839], [0.341, 0.384, 7.887], [4.075, 3.917, 6.929], [7.532, 1.752, 7.391], [3.427, 2.448, 2.074], [7.305, 2.728, 10.191], [8.968, 2.561, 3.841], [6.433, 9.817, 7.757], [8.433, 5.767, 1.822], [2.216, 1.972, 6.848], [6.403, 5.545, 10.38], [9.186, 5.509, 4.296], [1.497, 7.304, 8.739], [6.084, 8.085, 5.851], [2.821, 5.268, 3.719], [6.328, 0.345, 2.004], [7.103, 3.452, 5.232], [2.612, 9.922, 8.928], [8.271, 8.09, 9.226], [7.453, 7.897, 3.345], [4.378, 7.534, 2.144], [3.651, 10.587, 2.206], [4.968, 7.346, 8.863], [9.895, 2.554, 9.023], [8.804, 3.304, 1.509], [2.881, 7.934, 4.179]], "Sc": [[2.437, 7.716, 6.184], [7.673, 9.902, 3.403], [7.872, 1.594, 1.149], [0.114, 2.208, 3.902]], "Zr": [[2.324, 10.804, 7.056], [4.53, 4.276, 3.045], [2.504, 4.51, 5.679], [4.732, 6.733, 0.153], [7.725, 4.191, 3.257], [5.591, 7.378, 3.981], [10.527, 10.006, 1.742], [8.302, 4.022, 8.665], [8.237, 1.682, 5.493], [2.28, 9.91, 3.746], [10.247, 4.629, 1.14], [4.741, 1.245, 3.194], [8.091, 7.016, 0.025], [5.468, 10.123, 5.842], [10.119, 9.611, 5.613], [1.905, 5.409, 9.442], [2.27, 6.856, 2.447], [5.553, 2.671, 6.268], [10.013, 5.785, 6.061], [1.793, 8.59, 10.263], [9.377, 7.209, 3.064], [7.62, 7.978, 7.375], [5.656, 3.705, 0.19], [6.48, 1.111, 9.044], [0.219, 2.599, 7.261], [1.722, 2.436, 0.885], [3.411, 2.63, 8.547], [5.174, 9.582, 1.313], [4.626, 9.372, 8.84]]}}, "run_times": ["melt and quench on the learned potential PET-MAD-S 1.6 (with VASP's single points, to correct its pressure), 6 runs (97 to 102 atoms): 4,381 to 8,682 s each on 4 vCPUs (AMD EPYC).", "r²SCAN+rVV10 relaxation in VASP, 5 runs (97 to 102 atoms): 231 to 1,693 s each on 16 vCPUs (AMD EPYC, Intel Xeon).", "r²SCAN response to a field in VASP, 4 runs (97 to 102 atoms): 1,131 to 2,699 s each on 16 vCPUs (AMD EPYC, Intel Xeon).", "r²SCAN+rVV10 force constants in VASP, 4 runs (97 to 102 atoms): 426 to 1,169 s each on 16 vCPUs (AMD EPYC, Intel Xeon).", "r²SCAN+rVV10 elastic constants in VASP, 5 runs (97 to 102 atoms): 437 to 1,075 s each on 16 vCPUs (AMD EPYC, Intel Xeon).", "HSE06 levels in VASP, 4 runs (97 to 102 atoms): 166 to 387 s each on 16 vCPUs (AMD EPYC, Intel Xeon).", "r²SCAN optical spectrum in VASP, 4 runs (97 to 102 atoms): 644 to 916 s each on 16 vCPUs (AMD EPYC, Intel Xeon)."]}